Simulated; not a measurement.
{"formula": "CrF6", "space_group": "R-3", "property": "spin–orbit splittings at the band edges", "method": {"name": "r²SCAN with spin–orbit coupling", "program": "dft", "known_error": "In our tests on 11 semiconductors with no atom heavier than tellurium, r²SCAN's split-off energies were typically 5% under the measured ones (in Carrier and Wei, arXiv:cond-mat/0403409), while its gaps are usually too narrow, and its spin splittings have had only one test against measurement (Sakano et al., arXiv:1205.3005)."}, "notes": ["The bands, and so the gap, were made self-consistent with spin–orbit coupling, with no atom moved.", "The crystal has an inversion, which with time reversal keeps every level twofold, so no band's spins are split.", "Coordinates of k are in the reciprocal axes of the conventional cell.", "The remaining notes are on the crystal's structure and ground state.", "In a crystal of molecules, the gap in r²SCAN+rVV10 was typically 35 to 45% narrower than by G₀W₀ in our tests."], "caution": "Some of these results are doubtful; see the notes after them.", "values": {"r²SCAN_gap_without_the_coupling_eV": 2.11, "r²SCAN_gap_with_the_coupling_eV": 2.1, "valence_top_at": "near k = (0.6, −0.41, 0.89)", "conduction_bottom_at": "Γ", "valence_spin_splitting_meV": 0, "valence_spin_splitting_coefficient_α_eV_Å": 0, "conduction_spin_splitting_meV": 0, "conduction_spin_splitting_coefficient_α_eV_Å": 0}, "structure": {"cell": {"a": 4.737, "c": 13.001}, "sites": [["Cr", "3a", 0, 0, 0], ["F", "18f", 0.0035, 0.2992, 0.0767]], "relaxed_in": "r²SCAN+rVV10", "starting_structure": "a calculated one from the Materials Project"}, "ground_state": {"method": "r²SCAN+rVV10", "program": "dft", "energy_above_hull_meV_per_atom": 0, "magnetic_order": "none"}, "notes_on_the_results": {"notes": ["Without the coupling, the conduction edge at Γ has three levels within 213 meV. With it, the second pair of levels there lies 198 meV higher than the first, and the third 240 meV higher. The closest fit to one threefold level has a split-off energy of 58 meV. That doesn't count as a value, since unrelated levels can fit an energy so far under their spread by chance.", "Without the coupling, the valence edge isn't a threefold level that lies clear of the other bands, so it gets no split-off energy."]}, "run_times": {"this_property": ["r²SCAN single point, 2 runs (7 atoms): 2 s (100 k-points) and 15 s (448 k-points) on 4 vCPUs.", "r²SCAN single point with band energies, 2 runs (7 atoms, 100 k-points): 5 s (bands at 56 k-points) and 18 s (bands at 146 k-points) on 4 vCPUs.", "r²SCAN+SOC single point with band energies (7 atoms, 100 k-points, with a search for the band edges over many further k-points): 10 s on 16 vCPUs (Intel Xeon).", "Together these used 5.3 vCPU-minutes."]}}